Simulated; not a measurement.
{"formula": "Sr2VMoO6", "space_group": "P2/m", "property": "magnetic ground state among collinear orders", "method": {"name": "r²SCAN+U (U = 1 eV on V and 2.7 eV on Mo)", "program": "our DFT code", "known_error": "On oxides and halides with a U in our tests, it told rightly whether a magnet has a net moment or is an antiferromagnet in 158 of 184, missed measured ordered moments by 0.3 μB on average, and gave an order to 10 of 11 that really have none. Its competing phases and elements may have used any of our builds. Put on one zero, their energies agreed within 0.13 meV per atom in nine of ten, but about one magnetic run in fifty ended in another state."}, "notes": ["The moments are spins alone, and a site's is that within a sphere whose radius is about 0.4 of its atom's shortest bond. That holds only a third to three quarters of a 4d or 5d ion's spin.", "A label such as O4 counts that element's sites, in the structure's order.", "In r²SCAN+U, our DFT code puts Mo₂O₃, of which our lists have no measured sample, 0.2 eV per Mo below a mixture of Mo and MoO₂, with the metal at its fitted energy. VASP, whose U acts on other orbitals, puts it 0.1 eV above. So the energy of a reaction in which trivalent Mo changes its valence is unsure by a few tenths of an eV per Mo, which can bear on the energy above the hull.", "The gap in r²SCAN+U may be too narrow, but a U on Mo or W can also open a gap in a crystal that is really a metal.", "With a U, an order of the d orbitals can distort a crystal far more than it really does."], "caution": "Some of these results are doubtful; see the notes after them.", "structure": {"cell": {"a": 5.544, "b": 3.973, "c": 5.547, "beta": 90.92}, "sites": [["Sr", "1a", 0, 0, 0], ["Sr", "1g", 0.5, 0, 0.5], ["V", "1e", 0.5, 0.5, 0], ["Mo", "1f", 0, 0.5, 0.5], ["O", "1c", 0, 0, 0.5], ["O", "1d", 0.5, 0, 0], ["O", "2n", 0.2398, 0.5, 0.2339], ["O", "2n", 0.256, 0.5, 0.7306]], "relaxed_in": "r²SCAN+U (U = 1 eV on V and 2.7 eV on Mo)", "starting_structure": "a calculated one from the Materials Project"}, "values": {"magnetic_order": "antiferromagnetic", "kind_of_order_is_decided_in_this_method": true, "net_moment_μB_per_formula_unit": 0.0, "site_moments_μB": {"V": [1.27, -1.27], "Mo": [0.56, -0.56], "O4": [0.06, -0.06], "O3": [0.03, -0.03]}, "list_of_orders": [{"order": "spins opposed in half of the Mo–V pairs at 3.94 Å, none of the V–V pairs at 3.95 Å, all of the Mo–Mo pairs at 3.95 Å and half at 5.57 Å", "energy_meV_per_magnetic_atom": -52}, {"order": "spins opposed in none of the Mo–V pairs at 3.94 Å, all of the V–V pairs at 3.95 Å, all of the Mo–Mo pairs at 3.95 Å and none at 5.57 Å (0.8 μB on Mo)", "energy_meV_per_magnetic_atom": -45}, {"order": "spins opposed in half of the Mo–V pairs at 3.94 Å, none of the V–V pairs at 3.95 Å, none of the Mo–Mo pairs at 3.95 Å and all at 5.57 Å (0.7 μB on Mo)", "energy_meV_per_magnetic_atom": -39}, {"order": "the ground state's order (spins opposed in half of the Mo–V pairs at 3.94 Å, all of the V–V pairs at 3.95 Å, all of the Mo–Mo pairs at 3.95 Å and all at 5.57 Å)", "energy_meV_per_magnetic_atom": -34}, {"order": "parallel spins (0.8 μB on Mo)", "energy_meV_per_magnetic_atom": 0}, {"order": "Mo opposed to V (spins opposed in all of the Mo–V pairs at 3.94 Å, none of the V–V pairs at 3.95 Å, none of the Mo–Mo pairs at 3.95 Å and none at 5.57 Å) (0.7 μB on Mo)", "energy_meV_per_magnetic_atom": 13.8}, {"order": "spins opposed in all of the Mo–V pairs at 3.94 Å, all of the V–V pairs at 3.95 Å, all of the Mo–Mo pairs at 3.95 Å and none at 5.57 Å (0.8 to 1.2 μB on V and 0.7 μB on Mo)", "energy_meV_per_magnetic_atom": 49}]}, "ground_state": {"method": "r²SCAN+U", "program": "our DFT code", "energy_above_hull_meV_per_atom": 18}, "notes_on_the_results": {"notes": ["By their coarse meshes of k-points, the list's energies can be several meV off.", "The crystal's relaxation began in space group Cmmm with 20 atoms in the primitive cell, and didn't keep that symmetry.", "Another structure of this formula, one built by analogy with a form of Sr₂MnMoO₆, in space group I4/m, lies 10 meV per atom below the crystal.", "The lowest calculated mixture of competing phases rests on the fitted energy of Mo, with which that metal's compounds are usually off by 0.1 eV for each of its atoms, and seldom by over 0.3. Alloys and other metal-rich compounds of Mo are left out in r²SCAN+U, and one of them might lower the mixture.", "Spins are parallel out to 3.89 Å, and opposed in all of the Mo–V pairs at 3.95 Å and in all of the Mo–Mo pairs at 3.97 Å. The spins form alternating (1 1 −1) layers, 2.8 Å apart. The pairs that O bridges at over 140° are Mo–O–V at 3.89 Å (174°) and 3.95 Å (174°), half opposed; Mo–O–Mo at 3.97 Å (180°), all opposed; and V–O–V at 3.97 Å (180°), all opposed.", "This is the lowest state found from 21 collinear starts. The list's distances and energies, per V or Mo atom, are from rougher runs with fewer k-points, on the structure to which parallel spins first relaxed. With the two compared states relaxed and with the full k-points, this state lies 87 meV per V or Mo atom below parallel spins. The order that is lowest in the list was relaxed too, and ended clearly higher. The list leaves out further states, from −37 up. In the list, the states at −39, 0, +13.8 and +49 are metals.", "This order ends lower than in the list, after a relaxation that strains the crystal by up to 1.2% and shifts atoms by up to 0.11 Å.", "Parallel spins gain 12.4 meV per V or Mo atom by a distortion that changes the crystal's symmetry, to which an opposed order led, and the comparison allows for that.", "The electrons with a U may settle in several states, and this is the lowest that a search found in this cell. The orbitals with a U have less symmetry than the starting structure, and the atoms were free to follow."]}}